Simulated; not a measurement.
{"formula": "Ca2ZnRuO6", "space_group": "C2/m", "property": "relaxed structure and formation energy", "method": {"name": "r²SCAN", "program": "dft", "known_error": "On oxides and halides in our tests, it missed measured formation enthalpies by 0.07 eV per atom and volumes by 1% on average. Its competing phases and elements may have used one too. Put on one zero, their energies agreed within 0.13 meV per atom in nine of ten, but about one magnetic run in fifty ended in another state."}, "notes": ["A learned potential took the relaxation's first steps, and DFT finished it. No distortion of lower symmetry was looked for, except any that an order of spins or orbitals brings, so the crystal may be unstable against one.", "The hull is built from a list of measured and predicted phases of these elements, in the same method. Most of those were relaxed by a learned potential and then loosely by DFT, which in a few left the potential's cell as it was.", "In our tests the cohesive energies of 22 transition metals missed by 0.4 eV per atom on average, and a compound carries its elements' errors in proportion.", "The states at the Fermi level are averaged over about 0.1 eV.", "A label such as O1 counts that element's sites, in the structure's order.", "The formation energy is relative to fcc Ca, hcp Zn, hcp Ru and O₂ molecules.", "Our list of phases has no other structure of this formula, so none was compared.", "Without a U, r²SCAN can turn an insulating oxide or halide with moments into a metal.", "The calculation leaves out spin–orbit coupling, which is strong on Ru, and can change or remove the moments, and with them the order and any gap.", "r²SCAN can give a metal moments that are too large, or that the real one lacks, and can choose the wrong order."], "values": {"formation_energy_eV_per_atom": -2.053, "energy_above_hull_meV_per_atom": 45, "cohesive_energy_eV_per_atom": 4.95, "band_gap_eV": 0.0, "states_at_fermi_level_per_eV_per_atom": 0.44, "unenhanced_sommerfeld_coefficient_mJ_per_K2_per_mol_of_atoms": 1.03, "density_g_per_cm3": 4.95, "volume_Å3_per_atom": 11.49, "magnetic_order": "ferromagnetic", "kind_of_order_is_decided_in_this_method": true, "net_moment_μB_per_formula_unit": 2.0, "dimensions_of_bonding": 3, "is_polar": false, "nearest_neighbours_Å": {"Ru–O": 1.91, "Zn–O": 2.04, "Ca–O": 2.3}, "neighbours": {"Ca": "12 O (5 at 2.30 to 2.40 and 7 at 2.80 to 3.19 Å)", "Zn": "6 O (4 at 2.04 and 2 at 2.09 Å) [ZnO₆ octahedron, angles 86 to 94°]", "Ru": "6 O (2 at 1.91 and 4 at 1.92 Å) [RuO₆ octahedron]", "O1": "1 Ru at 1.91 Å, 1 Zn at 2.09 Å and 3 Ca (1 at 2.30 and 2 at 2.80 Å)", "O2": "1 Ru at 1.92 Å, 1 Zn at 2.04 Å (Ru–O–Zn 155°) and 4 Ca (2 at 2.38 to 2.40 and 2 at 3.05 to 3.12 Å)"}, "shortest_distances_of_other_pairs_Å": {"Ca–Ru": 3.26, "Ca–Zn": 3.29, "Ca–Ca": 3.73, "Zn–Ru": 3.85}, "lowest_mixture_of_other_formulas": [{"formula": "Ca4Ru2O9", "space_group": "P2_1/c", "share_of_atoms": 0.75, "formation_energy_eV_per_atom": -2.36, "structure_is_by_analogy": true}, {"formula": "ZnO", "space_group": "P6_3mc", "share_of_atoms": 0.2, "formation_energy_eV_per_atom": -1.636, "structure_is_from": "the Materials Project"}, {"formula": "O2", "space_group": "C2/m", "share_of_atoms": 0.05, "formation_energy_eV_per_atom": -0.028, "structure_is_from": "the Materials Project"}], "energy_above_that_mixture_meV_per_atom": 45}, "structure": {"cell": {"a": 9.393, "b": 5.443, "c": 5.49, "beta": 125.05}, "sites": [["Ca", "4i", 0.2494, 0, 0.7319], ["Zn", "2a", 0, 0, 0], ["Ru", "2d", 0, 0.5, 0.5], ["O", "4i", 0.263, 0, 0.1643], ["O", "8j", 0.0555, 0.2551, 0.3159]], "relaxed_in": "r²SCAN", "before_relaxation": {"source": "a calculated one from the Alexandria database", "space_group": "C2/m", "cell": {"a": 9.526, "b": 5.522, "c": 5.547, "beta": 124.71}, "sites": [["Ca", "4i", 0.2492, 0, 0.7284], ["Zn", "2a", 0, 0, 0], ["Ru", "2d", 0, 0.5, 0.5], ["O", "4i", 0.2648, 0, 0.1607], ["O", "8j", 0.0586, 0.2545, 0.3188]]}}, "notes_on_the_results": {"notes": ["Through its 12 O, Ca shares faces with 6 Ca, 4 Zn and 4 Ru, and corners with 12 Ca. Through its 6 O, Zn shares faces with 8 Ca, and corners with 6 Ru. Through its 6 O, Ru shares faces with 8 Ca, and corners with 6 Zn."]}, "run_times": {"relaxation_and_ground_state": ["The learned potential PET-MAD, first guess at the structure, which DFT may not use (10 atoms): 14 s on 4 vCPUs (AMD EPYC).", "r²SCAN single point, 4 runs (10 atoms): from 9 s (72 k-points, spin-polarised) to 20 s (240 k-points, spin-polarised, light settings) on 4 vCPUs (AMD EPYC), summing to 54 s.", "r²SCAN single point, 10 runs (spin-polarised): from 10 s (20 atoms, 108 k-points, light settings) to 76 s (40 atoms, 243 k-points) on 16 vCPUs (AMD EPYC), summing to 3.8 min.", "r²SCAN relaxation, 3 runs (spin-polarised): from 20 s (10 atoms, 7×7×7 k-mesh, 5 steps) to 43 s (40 atoms, 80 k-points, 5 steps) on 16 vCPUs (AMD EPYC), summing to 87 s.", "r²SCAN single point with band energies, 2 runs (10 atoms, 972 k-points, spin-polarised): 20 s (bands at 10 k-points) and 34 s (bands at 476 k-points) on 16 vCPUs (AMD EPYC).", "Together these used 1.7 vCPU-hours."]}}